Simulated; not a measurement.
{"formula": "Rb3Tl3CrBr8", "space_group": "C2/m", "property": "band gap", "method": {"name": "HSE06, without phonons or spin–orbit coupling, but for the values that name the coupling", "program": "dft", "known_error": "In our tests on 44 magnetic insulators of 3d metals, HSE06 missed the measured gap, mostly an edge of absorption, by 0.7 eV on average, and was usually too wide."}, "notes": ["The least direct gap is taken within one spin.", "HSE06's band edges were sought on its k-mesh, at points where the ground state's bands lie at or near their edges, and where its own levels pointed to a narrower gap. So a place that symmetry doesn't fix is usually taken from those bands, and is only rough.", "Excitations within a partly filled d shell can absorb light far below this gap.", "That is with the moments along c, and is only an estimate, since a magnet's band edges may be other states in the two methods.", "Coordinates of k are in the reciprocal axes of the conventional cell.", "The remaining notes are on the crystal's structure and ground state.", "r²SCAN+U+rVV10 can choose the wrong magnetic order, or give one to a crystal that really has none.", "With a U, an order of the d orbitals can distort a crystal far more than it really does."], "caution": "The crystal's structure or ground state is in some doubt; see the notes after the results.", "structure": {"cell": {"a": 15.996, "b": 9.461, "c": 9.274, "beta": 123.96}, "sites": [["Rb", "2a", 0, 0, 0], ["Rb", "4f", 0.25, 0.25, 0.5], ["Tl", "2d", 0, 0.5, 0.5], ["Tl", "4e", 0.25, 0.25, 0], ["Cr", "2b", 0, 0.5, 0], ["Br", "4i", 0.2528, 0, 0.2489], ["Br", "4i", 0.2701, 0, 0.7764], ["Br", "8j", 0.0018, 0.3058, 0.8034]], "relaxed_in": "r²SCAN+U+rVV10 (U = 1 eV on Cr)", "starting_structure": "a calculated one from the Alexandria database"}, "values": {"band_gap_eV": 2.9, "gap_type": "indirect", "valence_top_at": "Γ", "conduction_bottom_at": "near k = (0.99, 0.43, −0.5)", "least_direct_gap_eV": 2.95, "least_direct_gap_at": "near k = (0, 0.49, 0.5)", "band_gap_with_spin_orbit_eV": 2.88, "sizes_of_the_largest_moments_within_atomic_spheres_μB": {"Cr": 3.61}}, "ground_state": {"method": "r²SCAN+U+rVV10", "program": "dft", "energy_above_hull_meV_per_atom": 59, "band_gap_eV": 1.4, "band_gap_with_spin_orbit_eV": 1.38, "magnetic_order": "ferromagnetic", "kind_of_order_is_decided_in_this_method": false}, "notes_on_the_results": {"notes": ["Both edges belong to the majority spin.", "The gap with spin–orbit coupling is HSE06's, less the 0.02 eV that the coupling takes from the gap in r²SCAN+U+rVV10 on this structure.", "The remaining notes are on the crystal's structure and ground state.", "The crystal's relaxation began in space group R-3m with 15 atoms in the primitive cell, and didn't keep that symmetry.", "The magnetic order is undecided, since the lowest states are too close to rank with confidence. The spins lie 9.3 Å or more apart and hardly couple, so they would be paramagnetic at all but the lowest temperatures.", "The gap depends on the order: in r²SCAN+U+rVV10 and on the same k-points, another state, with opposed spins and no net moment, has a gap that is 0.08 eV wider."]}, "run_times": {"this_property": ["HSE06 single point with band energies (15 atoms, 16 k-points, bands at 5 k-points, spin-polarised): 27 s on 16 vCPUs (AMD EPYC)."]}}